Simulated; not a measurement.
{"formula": "NH4MnPO4·H2O", "space_group": "Pmn2_1", "property": "orbital make-up of the electronic states", "method": {"name": "r²SCAN+U+rVV10 (U = 1.7 eV on Mn), with Löwdin's projections of the states", "program": "our DFT code", "known_error": "In our tests on eleven compounds of Cr to Ni, VASP's U, which acts on other orbitals than our DFT code's, gave the d states 1 to 9 points more of the valence edge, in one made the lowest empty state another band's, and moved the d states' centre up by up to 0.4 eV and the anion's p down by up to 0.6 in the five where those were compared, while another choice of orbitals often changes a share by 10 to 60% of itself."}, "notes": ["Our DFT code projects the states on free atoms' orbitals, made orthogonal by Löwdin's method, and our own script averages over energy, so counts and shares are approximate.", "A shell's centre is the mean energy of the middle 80% of its filled states, over all its element's atoms, and its marks are the means around their 10% and 90% points. Its count includes its share of the bonds, so a formally empty shell has one too.", "What a shell has below the lowest energy that is counted, as in the 2s bands of N, O and F, is left out, so its count can be short.", "Energies are from the valence-band top, and states are counted down to −12 eV. A shell may have gaps between its marks, so its centre is a mean and needn't be a level. Weight in a distant band can pull a mark far out, and the centre too.", "The U lowers the filled states of the shell that it acts on and raises the empty ones, so these figures depend on its size.", "The shares of the highest filled and the lowest empty state are means over any states that are degenerate with them. Those within 0.3 eV can differ, since a flatter band nearby can outweigh that state.", "The remaining notes are on the crystal's structure and ground state.", "In our tests on oxides of divalent Mn or Ni, the gap in r²SCAN with a U was mostly too narrow, by up to 1.8 eV.", "r²SCAN+U+rVV10 can choose the wrong magnetic order, or give one to a crystal that really has none."], "caution": "Some of these results are doubtful; see the notes after them.", "structure": {"cell": {"a": 5.701, "b": 8.806, "c": 4.826}, "sites": [["N", "2a", 0, 0.0271, 0], ["H", "2a", 0, 0.9576, 0.1754], ["H", "2a", 0, 0.9623, 0.8184], ["H", "4b", 0.1358, 0.3013, 0.566], ["H", "4b", 0.1487, 0.0929, 1.004], ["Mn", "2a", 0, 0.4753, 0.1212], ["P", "2a", 0, 0.7005, 0.5533], ["O", "2a", 0, 0.2885, 0.4448], ["O", "2a", 0, 0.6689, 0.8628], ["O", "2a", 0, 0.8728, 0.501], ["O", "4b", 0.2164, 0.6263, 0.4087]], "relaxed_in": "r²SCAN+U+rVV10 (U = 1.7 eV on Mn)", "starting_structure": "a measured one, of the deuterated compound, from the Crystallography Open Database"}, "values": {"filled_shells": {"N 2p": {"electrons_per_atom": 4.2, "centre_eV": -8.43, "lower_mark_eV": -9.1, "upper_mark_eV": -5.9}, "H 1s": {"electrons_per_atom": 0.4, "centre_eV": -8.59, "lower_mark_eV": -9.2, "upper_mark_eV": -7.0}, "Mn 3d": {"electrons_per_atom": 5.2, "centre_eV": -2.04, "lower_mark_eV": -4.9, "upper_mark_eV": -0.2}, "P 3p": {"electrons_per_atom": 1.1, "centre_eV": -6.05, "lower_mark_eV": -7.2, "upper_mark_eV": -3.7}, "O 2p": {"electrons_per_atom": 5.1, "centre_eV": -4.18, "lower_mark_eV": -7.8, "upper_mark_eV": -1.7}}, "shares_within_0.3_eV_of_the_valence_band_top_percent": {"Mn 3d": 56, "O 2p": 39, "the rest": 4}, "shares_within_0.3_eV_of_the_conduction_band_bottom_percent": {"H 1s": 34, "O 2p": 2, "the rest": 63}, "shares_of_the_highest_filled_state_percent": {"Mn 3d": 51, "O 2p": 46, "the rest": 3}, "shares_of_the_lowest_empty_state_percent": {"H 1s": 34, "O 2p": 1, "the rest": 65}}, "ground_state": {"method": "r²SCAN+U+rVV10", "program": "our DFT code", "energy_above_hull_meV_per_atom": 0, "magnetic_order": "antiferromagnetic"}, "notes_on_the_results": {"notes": ["The rest of the states lies in shells that aren't named, such as most elements' outer s, or in no orbital, as between the atoms. At the conduction-band bottom it is so large that the named shells are a poor description. Most metals' empty p shells aren't projected on, so their neighbours' counts and shares take in part of that weight."]}, "run_times": {"this_property": ["Our DFT code, r²SCAN+U+rVV10 single point with density of states (28 atoms, 75 k-points, 840-point k-mesh for the density of states, spin-polarised): 2.3 min on 16 vCPUs (AMD EPYC)."]}}